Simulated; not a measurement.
{"material": "amorphous Hf₀.₉Sr₀.₁O₁.₆₃N₀.₁₈ on 4H-SiC", "family": "amorphous insulators on GaN and silicon carbide", "design": {"channel": "4H-SiC", "host": "Hf", "guest": "Sr", "share": 0.1, "nitrogen": 0.1}, "what": "one periodic stack of amorphous Hf₀.₉Sr₀.₁O₁.₆₃N₀.₁₈ and 4H-SiC(0001), with two interfaces", "formula": "Hf31Sr3C120H24N8O65Si120", "method": "Quenched from the melt with the learned potential PET-MAD, and partly relaxed in r²SCAN with the channel's inner planes held. The barriers use this stack's line-up, HSE06 edges for the channel, and dielectric-dependent PBE0 edges for the vibrating glass. The channel is two mirrored halves, whose backs are capped with hydrogen and face each other across a gap.", "check_against_measurements": {"summary": "Barriers for holes were compared with 18 photoemission values from three groups, mostly of simple oxides on GaN. A change of insulator within one group's values was 0.63 eV off, against 1.03 eV for predicting no change, but among the metal oxides alone it was hardly better than predicting no change. Barriers for electrons failed the same check (1.6 eV off, no better than no change), and oxynitrides, the interface's own dipole and the other properties are unchecked.", "properties": {"barrier for holes": {"bar": "missed, with an error in a change of 0.63 eV, where 0.5 was allowed and predicting no change gives 1.03", "least_change_taken_as_resolved": "0.65 eV"}}, "failed": {"barrier for electrons": "an error in a change of 1.63 eV, against a bar of 0.50 and 1.60 for predicting no change"}}, "known_limit": "Against 12 measured cases on GaN and SiC, ten of this method's conduction edges were within about 0.8 eV, as often high as low. MgO's was about 3 eV too low, and that of an oxide of Al and Ti 1.5 eV too high. So a change in the barrier for electrons between insulators was no better than predicting none.", "caveats": ["By our own rule, a cell is partly crystallised if its cations' strongest Bragg peak is over half a perfect crystal's. Glassy ones have 0.15 to 0.4 of it, and some lie between.", "The hybrid's gaps of these glasses can miss those of real films by about 2 eV either way. Silica's is 9.9 eV against a measured 8.9 (Afanas'ev and Stesmans, 2000), and MgO's barriers on GaN are 2.3 eV for holes and 0.1 for electrons, against a measured 1.2 and 2.8 (Supardan and colleagues, 2019)."], "against_photoemission": "This very pair wasn't compared. In the check's HfO₂ on 4H-SiC, the insulator's conduction edge over the channel's valence edge is 0.23 eV above one group's measured value, and the barrier for holes is 0.57 eV above one group's measured value. Nitrogen moves the valence edge, and this design may miss by another amount.", "quench_ps": 13.8, "partly_crystallised": false, "strongest_bragg_peak_of_the_cations": 0.26, "barriers_ev": {"electrons": 0.005, "holes": 2.147}, "r2scan_gap_at_one_k_point_ev": 2.463, "largest_force_left_ev_angstrom": 0.106, "structure_from_learned_potential": {"lattice_angstrom": [[9.228, 5.328, 0.0], [-9.228, 5.328, 0.0], [0.0, 0.0, 44.303]], "sites_fractional": [["Si", 0.9932, 0.4987, 0.6195], ["Si", 0.1644, 0.8324, 0.6202], ["Si", 0.997, 0.0029, 0.6199], ["Si", 0.1618, 0.3331, 0.6199], ["Si", 0.3296, 0.6687, 0.6187], ["Si", 0.3293, 0.1647, 0.6179], ["Si", 0.497, 0.4985, 0.6178], ["Si", 0.6639, 0.834, 0.6188], ["Si", 0.4931, 0.998, 0.6173], ["Si", 0.662, 0.3329, 0.6177], ["Si", 0.8319, 0.6662, 0.6171], ["Si", 0.8284, 0.1683, 0.6202], ["C", 0.1619, 0.6652, 0.6051], ["C", 0.3279, 0.9981, 0.604], ["C", 0.1637, 0.1679, 0.6049], ["C", 0.3299, 0.5003, 0.6053], ["C", 0.4971, 0.8324, 0.6042], ["C", 0.4963, 0.3327, 0.6039], ["C", 0.6634, 0.667, 0.6043], ["C", 0.83, 0.0015, 0.6052], ["C", 0.6627, 0.1661, 0.6045], ["C", 0.8294, 0.4986, 0.6037], ["C", 0.9996, 0.8361, 0.6055], ["C", 0.9962, 0.3331, 0.6052], ["Si", 0.1656, 0.6663, 0.5622], ["Si", 0.332, 0.9994, 0.5617], ["Si", 0.1658, 0.1669, 0.5621], ["Si", 0.3324, 0.4999, 0.5621], ["Si", 0.4996, 0.833, 0.5617], ["Si", 0.4995, 0.3333, 0.5615], ["Si", 0.666, 0.6669, 0.5617], ["Si", 0.8328, 0.0005, 0.5623], ["Si", 0.6664, 0.1666, 0.5618], ["Si", 0.8329, 0.4995, 0.5615], ["Si", 0.0006, 0.8344, 0.5623], ["Si", 0.9993, 0.3331, 0.5623], ["C", 0.1667, 0.5, 0.5476], ["C", 0.3333, 0.8333, 0.5476], ["C", 0.1667, 1.0, 0.5476], ["C", 0.3333, 0.3333, 0.5476], ["C", 0.5, 0.6667, 0.5476], ["C", 0.5, 0.1667, 0.5476], ["C", 0.6667, 0.5, 0.5476], ["C", 0.8333, 0.8333, 0.5476], ["C", 0.6667, 1.0, 0.5476], ["C", 0.8333, 0.3333, 0.5476], ["C", 0.0, 0.6667, 0.5476], ["C", 0.0, 0.1667, 0.5476], ["Si", 0.1667, 0.5, 0.5049], ["Si", 0.3333, 0.8333, 0.5049], ["Si", 0.1667, 1.0, 0.5049], ["Si", 0.3333, 0.3333, 0.5049], ["Si", 0.5, 0.6667, 0.5049], ["Si", 0.5, 0.1667, 0.5049], ["Si", 0.6667, 0.5, 0.5049], ["Si", 0.8333, 0.8333, 0.5049], ["Si", 0.6667, 1.0, 0.5049], ["Si", 0.8333, 0.3333, 0.5049], ["Si", 0.0, 0.6667, 0.5049], ["Si", 0.0, 0.1667, 0.5049], ["C", 0.1667, 0.6667, 0.4907], ["C", 0.3333, 0.0, 0.4907], ["C", 0.1667, 0.1667, 0.4907], ["C", 0.3333, 0.5, 0.4907], ["C", 0.5, 0.8333, 0.4907], ["C", 0.5, 0.3333, 0.4907], ["C", 0.6667, 0.6667, 0.4907], ["C", 0.8333, 0.0, 0.4907], ["C", 0.6667, 0.1667, 0.4907], ["C", 0.8333, 0.5, 0.4907], ["C", 0.0, 0.8333, 0.4907], ["C", 0.0, 0.3333, 0.4907], ["Si", 0.1667, 0.6667, 0.448], ["Si", 0.3333, 0.0, 0.448], ["Si", 0.1667, 0.1667, 0.448], ["Si", 0.3333, 0.5, 0.448], ["Si", 0.5, 0.8333, 0.448], ["Si", 0.5, 0.3333, 0.448], ["Si", 0.6667, 0.6667, 0.448], ["Si", 0.8333, 0.0, 0.448], ["Si", 0.6667, 0.1667, 0.448], ["Si", 0.8333, 0.5, 0.448], ["Si", 0.0, 0.8333, 0.448], ["Si", 0.0, 0.3333, 0.448], ["C", 1.0, 0.5, 0.434], ["C", 0.1667, 0.8333, 0.434], ["C", 0.0, 0.0, 0.434], ["C", 0.1667, 0.3333, 0.434], ["C", 0.3333, 0.6667, 0.434], ["C", 0.3333, 0.1667, 0.434], ["C", 0.5, 0.5, 0.434], ["C", 0.6667, 0.8333, 0.434], ["C", 0.5, 1.0, 0.434], ["C", 0.6667, 0.3333, 0.434], ["C", 0.8333, 0.6667, 0.434], ["C", 0.8333, 0.1667, 0.434], ["Si", 1.0, 0.5, 0.3912], ["Si", 0.1667, 0.8333, 0.3912], ["Si", 0.0, 0.0, 0.3912], ["Si", 0.1667, 0.3333, 0.3912], ["Si", 0.3333, 0.6667, 0.3912], ["Si", 0.3333, 0.1667, 0.3912], ["Si", 0.5, 0.5, 0.3912], ["Si", 0.6667, 0.8333, 0.3912], ["Si", 0.5, 1.0, 0.3912], ["Si", 0.6667, 0.3333, 0.3912], ["Si", 0.8333, 0.6667, 0.3912], ["Si", 0.8333, 0.1667, 0.3912], ["C", 0.1667, 0.6667, 0.377], ["C", 0.3333, 0.0, 0.377], ["C", 0.1667, 0.1667, 0.377], ["C", 0.3333, 0.5, 0.377], ["C", 0.5, 0.8333, 0.377], ["C", 0.5, 0.3333, 0.377], ["C", 0.6667, 0.6667, 0.377], ["C", 0.8333, 0.0, 0.377], ["C", 0.6667, 0.1667, 0.377], ["C", 0.8333, 0.5, 0.377], ["C", 0.0, 0.8333, 0.377], ["C", 0.0, 0.3333, 0.377], ["H", 0.1667, 0.6667, 0.3528], ["H", 0.3333, 0.0, 0.3528], ["H", 0.1667, 0.1667, 0.3528], ["H", 0.3333, 0.5, 0.3528], ["H", 0.5, 0.8333, 0.3528], ["H", 0.5, 0.3333, 0.3528], ["H", 0.6667, 0.6667, 0.3528], ["H", 0.8333, 0.0, 0.3528], ["H", 0.6667, 0.1667, 0.3528], ["H", 0.8333, 0.5, 0.3528], ["H", 0.0, 0.8333, 0.3528], ["H", 0.0, 0.3333, 0.3528], ["Si", 0.0066, 0.504, 0.9999], ["Si", 0.1674, 0.837, 0.9989], ["Si", 0.0059, 0.0037, 0.9995], ["Si", 0.1734, 0.3385, 0.9977], ["Si", 0.3384, 0.6726, 0.9983], ["Si", 0.3398, 0.1707, 0.9986], ["Si", 0.506, 0.5074, 0.9998], ["Si", 0.6719, 0.8363, 0.9998], ["Si", 0.5037, 0.0008, 0.999], ["Si", 0.6756, 0.3344, 0.0023], ["Si", 0.8378, 0.6708, 0.0003], ["Si", 0.8404, 0.1685, 0.9998], ["C", 0.1701, 0.6702, 0.0137], ["C", 0.3372, 0.0034, 0.0132], ["C", 0.1732, 0.1715, 0.013], ["C", 0.3375, 0.5039, 0.0131], ["C", 0.5043, 0.8356, 0.0141], ["C", 0.5068, 0.3376, 0.0134], ["C", 0.671, 0.6702, 0.0142], ["C", 0.8389, 0.0033, 0.0139], ["C", 0.6724, 0.1666, 0.0141], ["C", 0.8398, 0.5032, 0.0143], ["C", 0.0029, 0.8373, 0.0144], ["C", 0.005, 0.336, 0.0132], ["Si", 0.1673, 0.6673, 0.0564], ["Si", 0.3338, 0.0005, 0.0562], ["Si", 0.1681, 0.1676, 0.0561], ["Si", 0.3338, 0.5007, 0.0561], ["Si", 0.5003, 0.8334, 0.0565], ["Si", 0.5006, 0.3338, 0.0566], ["Si", 0.6671, 0.6674, 0.0568], ["Si", 0.8342, 0.0006, 0.0567], ["Si", 0.6676, 0.166, 0.0569], ["Si", 0.8349, 0.5009, 0.057], ["Si", 0.0006, 0.8343, 0.0567], ["Si", 0.0011, 0.3338, 0.0564], ["C", 0.1667, 0.5, 0.0709], ["C", 0.3333, 0.8333, 0.0709], ["C", 0.1667, 1.0, 0.0709], ["C", 0.3333, 0.3333, 0.0709], ["C", 0.5, 0.6667, 0.0709], ["C", 0.5, 0.1667, 0.0709], ["C", 0.6667, 0.5, 0.0709], ["C", 0.8333, 0.8333, 0.0709], ["C", 0.6667, 1.0, 0.0709], ["C", 0.8333, 0.3333, 0.0709], ["C", 0.0, 0.6667, 0.0709], ["C", 0.0, 0.1667, 0.0709], ["Si", 0.1667, 0.5, 0.1137], ["Si", 0.3333, 0.8333, 0.1137], ["Si", 0.1667, 1.0, 0.1137], ["Si", 0.3333, 0.3333, 0.1137], ["Si", 0.5, 0.6667, 0.1137], ["Si", 0.5, 0.1667, 0.1137], ["Si", 0.6667, 0.5, 0.1137], ["Si", 0.8333, 0.8333, 0.1137], ["Si", 0.6667, 1.0, 0.1137], ["Si", 0.8333, 0.3333, 0.1137], ["Si", 0.0, 0.6667, 0.1137], ["Si", 0.0, 0.1667, 0.1137], ["C", 0.1667, 0.6667, 0.1279], ["C", 0.3333, 0.0, 0.1279], ["C", 0.1667, 0.1667, 0.1279], ["C", 0.3333, 0.5, 0.1279], ["C", 0.5, 0.8333, 0.1279], ["C", 0.5, 0.3333, 0.1279], ["C", 0.6667, 0.6667, 0.1279], ["C", 0.8333, 0.0, 0.1279], ["C", 0.6667, 0.1667, 0.1279], ["C", 0.8333, 0.5, 0.1279], ["C", 0.0, 0.8333, 0.1279], ["C", 0.0, 0.3333, 0.1279], ["Si", 0.1667, 0.6667, 0.1705], ["Si", 0.3333, 0.0, 0.1705], ["Si", 0.1667, 0.1667, 0.1705], ["Si", 0.3333, 0.5, 0.1705], ["Si", 0.5, 0.8333, 0.1705], ["Si", 0.5, 0.3333, 0.1705], ["Si", 0.6667, 0.6667, 0.1705], ["Si", 0.8333, 0.0, 0.1705], ["Si", 0.6667, 0.1667, 0.1705], ["Si", 0.8333, 0.5, 0.1705], ["Si", 0.0, 0.8333, 0.1705], ["Si", 0.0, 0.3333, 0.1705], ["C", 1.0, 0.5, 0.1846], ["C", 0.1667, 0.8333, 0.1846], ["C", 0.0, 0.0, 0.1846], ["C", 0.1667, 0.3333, 0.1846], ["C", 0.3333, 0.6667, 0.1846], ["C", 0.3333, 0.1667, 0.1846], ["C", 0.5, 0.5, 0.1846], ["C", 0.6667, 0.8333, 0.1846], ["C", 0.5, 1.0, 0.1846], ["C", 0.6667, 0.3333, 0.1846], ["C", 0.8333, 0.6667, 0.1846], ["C", 0.8333, 0.1667, 0.1846], ["Si", 1.0, 0.5, 0.2273], ["Si", 0.1667, 0.8333, 0.2273], ["Si", 0.0, 0.0, 0.2273], ["Si", 0.1667, 0.3333, 0.2273], ["Si", 0.3333, 0.6667, 0.2273], ["Si", 0.3333, 0.1667, 0.2273], ["Si", 0.5, 0.5, 0.2273], ["Si", 0.6667, 0.8333, 0.2273], ["Si", 0.5, 1.0, 0.2273], ["Si", 0.6667, 0.3333, 0.2273], ["Si", 0.8333, 0.6667, 0.2273], ["Si", 0.8333, 0.1667, 0.2273], ["C", 0.1667, 0.6667, 0.2416], ["C", 0.3333, 0.0, 0.2416], ["C", 0.1667, 0.1667, 0.2416], ["C", 0.3333, 0.5, 0.2416], ["C", 0.5, 0.8333, 0.2416], ["C", 0.5, 0.3333, 0.2416], ["C", 0.6667, 0.6667, 0.2416], ["C", 0.8333, 0.0, 0.2416], ["C", 0.6667, 0.1667, 0.2416], ["C", 0.8333, 0.5, 0.2416], ["C", 0.0, 0.8333, 0.2416], ["C", 0.0, 0.3333, 0.2416], ["H", 0.1667, 0.6667, 0.2657], ["H", 0.3333, 0.0, 0.2657], ["H", 0.1667, 0.1667, 0.2657], ["H", 0.3333, 0.5, 0.2657], ["H", 0.5, 0.8333, 0.2657], ["H", 0.5, 0.3333, 0.2657], ["H", 0.6667, 0.6667, 0.2657], ["H", 0.8333, 0.0, 0.2657], ["H", 0.6667, 0.1667, 0.2657], ["H", 0.8333, 0.5, 0.2657], ["H", 0.0, 0.8333, 0.2657], ["H", 0.0, 0.3333, 0.2657], ["O", 0.3067, 0.1093, 0.8408], ["Hf", 0.0786, 0.6057, 0.8132], ["Hf", 0.1821, 0.3635, 0.8637], ["O", 0.685, 0.3296, 0.9641], ["Hf", 0.3235, 0.1452, 0.8849], ["O", 0.6625, 0.8329, 0.6566], ["O", 0.542, 0.9492, 0.7739], ["O", 0.324, 0.3706, 0.8347], ["N", 0.502, 0.3351, 0.8967], ["Hf", 0.5049, 0.7105, 0.8757], ["N", 0.0125, 0.8324, 0.7753], ["O", 0.0019, 0.4966, 0.9612], ["O", 0.4964, 0.4947, 0.6557], ["O", 0.8702, 0.5792, 0.8207], ["Sr", 0.9746, 0.1902, 0.795], ["Hf", 0.8416, 0.3501, 0.9317], ["O", 0.7382, 0.8658, 0.7965], ["Hf", 0.8259, 0.3522, 0.6859], ["O", 0.703, 0.6098, 0.7682], ["O", 0.5178, 0.649, 0.7053], ["N", 0.8207, 0.1722, 0.6596], ["Hf", 0.1654, 0.9593, 0.8088], ["O", 0.3225, 0.5347, 0.8923], ["Hf", 0.2495, 0.2516, 0.7456], ["O", 0.0822, 0.0782, 0.7234], ["O", 0.6545, 0.3298, 0.6552], ["O", 0.6833, 0.847, 0.963], ["O", 0.433, 0.3952, 0.7717], ["O", 0.982, 0.3276, 0.708], ["Hf", 0.8364, 0.736, 0.8003], ["O", 0.3291, 0.9887, 0.9029], ["Hf", 0.8656, 0.8841, 0.8741], ["O", 0.9954, 0.0215, 0.6565], ["O", 0.1609, 0.3383, 0.6573], ["O", 0.267, 0.95, 0.7208], ["O", 0.962, 0.8949, 0.8344], ["Hf", 0.4132, 0.2653, 0.8067], ["O", 0.1461, 0.4907, 0.8354], ["O", 0.929, 0.402, 0.788], ["O", 0.6083, 0.2752, 0.78], ["O", 0.9996, 0.3298, 0.9053], ["Hf", 0.6077, 0.9239, 0.8143], ["Hf", 0.3317, 0.515, 0.6843], ["N", 0.8084, 0.5018, 0.9128], ["Hf", 0.9866, 0.7056, 0.9319], ["O", 0.0102, 0.0172, 0.9625], ["Hf", 0.532, 0.357, 0.9427], ["Hf", 0.0386, 0.1662, 0.9335], ["O", 0.8363, 0.4373, 0.7317], ["O", 0.4678, 0.8914, 0.7139], ["O", 0.698, 0.9344, 0.8587], ["O", 0.1704, 0.196, 0.8962], ["Hf", 0.1999, 0.5232, 0.9329], ["O", 0.3276, 0.6709, 0.6562], ["Hf", 0.0548, 0.4955, 0.7411], ["Hf", 0.6958, 0.6748, 0.6827], ["N", 0.1645, 0.3423, 0.9588], ["Hf", 0.6355, 0.0039, 0.6829], ["O", 0.6825, 0.6747, 0.8727], ["Hf", 0.4581, 0.0457, 0.7443], ["Hf", 0.2573, 0.7817, 0.6931], ["O", 0.1816, 0.6311, 0.775], ["Hf", 0.4779, 0.2851, 0.6855], ["Sr", 0.6488, 0.8221, 0.7435], ["O", 0.9743, 0.8358, 0.9012], ["O", 0.323, 0.3393, 0.7036], ["O", 0.8414, 0.668, 0.9639], ["O", 0.1742, 0.8258, 0.6569], ["N", 0.51, 0.9975, 0.9605], ["O", 0.9904, 0.193, 0.8501], ["O", 0.4479, 0.2324, 0.7314], ["N", 0.1575, 0.8366, 0.9608], ["O", 0.7955, 0.0186, 0.7101], ["Hf", 0.6892, 0.4654, 0.8755], ["O", 0.0679, 0.6886, 0.7178], ["O", 0.3386, 0.1662, 0.6546], ["Sr", 0.3418, 0.5436, 0.7944], ["O", 0.3511, 0.0554, 0.7831], ["O", 0.4554, 0.737, 0.8337], ["O", 0.6429, 0.4761, 0.7028], ["O", 0.5151, 0.5093, 0.9623], ["O", 0.2319, 0.5877, 0.7114], ["Hf", 0.6492, 0.4274, 0.7469], ["N", 0.3313, 0.6762, 0.96], ["O", 0.8407, 0.7831, 0.7142], ["O", 0.97, 0.4892, 0.6562], ["O", 0.7887, 0.3436, 0.8601], ["O", 0.7025, 0.1653, 0.9089], ["O", 0.619, 0.1749, 0.7047], ["O", 0.5083, 0.8406, 0.9067], ["O", 0.3606, 0.1921, 0.9611], ["O", 0.7305, 0.1402, 0.8229], ["O", 0.1847, 0.1584, 0.7894], ["Hf", 0.6605, 0.9825, 0.9367], ["O", 0.8265, 0.6624, 0.6534], ["Hf", 0.9823, 0.1483, 0.6882], ["Hf", 0.754, 0.3434, 0.8142], ["Hf", 0.8096, 0.1616, 0.8708], ["O", 0.1527, 0.365, 0.7562], ["O", 0.856, 0.0305, 0.9042], ["O", 0.1872, 0.8048, 0.8269], ["O", 0.5937, 0.3835, 0.8318], ["Hf", 0.0408, 0.8606, 0.73], ["Hf", 0.3233, 0.8548, 0.9359], ["O", 0.844, 0.1677, 0.9607], ["O", 0.4833, 0.9839, 0.6539], ["O", 0.1486, 0.6685, 0.9135]]}, "structure_after_r2scan": {"lattice_angstrom": [[9.228, 5.328, 0.0], [-9.228, 5.328, 0.0], [0.0, 0.0, 44.303]], "sites_fractional": [["Si", 0.9923, 0.4959, 0.6195], ["Si", 0.1634, 0.8298, 0.6204], ["Si", 0.996, 0.9999, 0.6197], ["Si", 0.1606, 0.3302, 0.6198], ["Si", 0.3286, 0.6661, 0.6187], ["Si", 0.3284, 0.1626, 0.6179], ["Si", 0.4961, 0.4962, 0.6178], ["Si", 0.6629, 0.8314, 0.6185], ["Si", 0.4923, 0.996, 0.6171], ["Si", 0.6611, 0.3307, 0.6176], ["Si", 0.8313, 0.6639, 0.6173], ["Si", 0.8275, 0.1654, 0.6201], ["C", 0.161, 0.663, 0.6053], ["C", 0.3269, 0.9961, 0.6041], ["C", 0.1628, 0.1655, 0.605], ["C", 0.329, 0.498, 0.6054], ["C", 0.4962, 0.8302, 0.6042], ["C", 0.4956, 0.3308, 0.604], ["C", 0.6629, 0.6647, 0.6044], ["C", 0.8292, 0.9989, 0.6052], ["C", 0.6619, 0.1643, 0.6045], ["C", 0.8289, 0.4967, 0.6038], ["C", 0.9987, 0.8336, 0.6056], ["C", 0.9955, 0.3308, 0.6053], ["Si", 0.1654, 0.6659, 0.5622], ["Si", 0.3317, 0.9989, 0.5617], ["Si", 0.1657, 0.1664, 0.5621], ["Si", 0.3322, 0.4995, 0.5621], ["Si", 0.4994, 0.8325, 0.5616], ["Si", 0.4994, 0.3329, 0.5615], ["Si", 0.6658, 0.6664, 0.5617], ["Si", 0.8327, 0.0001, 0.5622], ["Si", 0.6663, 0.1663, 0.5618], ["Si", 0.8327, 0.4991, 0.5616], ["Si", 0.0005, 0.834, 0.5623], ["Si", 0.999, 0.3326, 0.5623], ["C", 0.1667, 0.5, 0.5476], ["C", 0.3333, 0.8333, 0.5476], ["C", 0.1667, 1.0, 0.5476], ["C", 0.3333, 0.3333, 0.5476], ["C", 0.5, 0.6667, 0.5476], ["C", 0.5, 0.1667, 0.5476], ["C", 0.6667, 0.5, 0.5476], ["C", 0.8333, 0.8333, 0.5476], ["C", 0.6667, 1.0, 0.5476], ["C", 0.8333, 0.3333, 0.5476], ["C", 0.0, 0.6667, 0.5476], ["C", 0.0, 0.1667, 0.5476], ["Si", 0.1667, 0.5, 0.5049], ["Si", 0.3333, 0.8333, 0.5049], ["Si", 0.1667, 1.0, 0.5049], ["Si", 0.3333, 0.3333, 0.5049], ["Si", 0.5, 0.6667, 0.5049], ["Si", 0.5, 0.1667, 0.5049], ["Si", 0.6667, 0.5, 0.5049], ["Si", 0.8333, 0.8333, 0.5049], ["Si", 0.6667, 1.0, 0.5049], ["Si", 0.8333, 0.3333, 0.5049], ["Si", 0.0, 0.6667, 0.5049], ["Si", 0.0, 0.1667, 0.5049], ["C", 0.1667, 0.6667, 0.4907], ["C", 0.3333, 0.0, 0.4907], ["C", 0.1667, 0.1667, 0.4907], ["C", 0.3333, 0.5, 0.4907], ["C", 0.5, 0.8333, 0.4907], ["C", 0.5, 0.3333, 0.4907], ["C", 0.6667, 0.6667, 0.4907], ["C", 0.8333, 0.0, 0.4907], ["C", 0.6667, 0.1667, 0.4907], ["C", 0.8333, 0.5, 0.4907], ["C", 0.0, 0.8333, 0.4907], ["C", 0.0, 0.3333, 0.4907], ["Si", 0.1667, 0.6667, 0.448], ["Si", 0.3333, 0.0, 0.448], ["Si", 0.1667, 0.1667, 0.448], ["Si", 0.3333, 0.5, 0.448], ["Si", 0.5, 0.8333, 0.448], ["Si", 0.5, 0.3333, 0.448], ["Si", 0.6667, 0.6667, 0.448], ["Si", 0.8333, 0.0, 0.448], ["Si", 0.6667, 0.1667, 0.448], ["Si", 0.8333, 0.5, 0.448], ["Si", 0.0, 0.8333, 0.448], ["Si", 0.0, 0.3333, 0.448], ["C", 1.0, 0.5, 0.434], ["C", 0.1667, 0.8333, 0.434], ["C", 0.0, 0.0, 0.434], ["C", 0.1667, 0.3333, 0.434], ["C", 0.3333, 0.6667, 0.434], ["C", 0.3333, 0.1667, 0.434], ["C", 0.5, 0.5, 0.434], ["C", 0.6667, 0.8333, 0.434], ["C", 0.5, 1.0, 0.434], ["C", 0.6667, 0.3333, 0.434], ["C", 0.8333, 0.6667, 0.434], ["C", 0.8333, 0.1667, 0.434], ["Si", 1.0, 0.5, 0.3912], ["Si", 0.1667, 0.8333, 0.3912], ["Si", 0.0, 0.0, 0.3912], ["Si", 0.1667, 0.3333, 0.3912], ["Si", 0.3333, 0.6667, 0.3912], ["Si", 0.3333, 0.1667, 0.3912], ["Si", 0.5, 0.5, 0.3912], ["Si", 0.6667, 0.8333, 0.3912], ["Si", 0.5, 1.0, 0.3912], ["Si", 0.6667, 0.3333, 0.3912], ["Si", 0.8333, 0.6667, 0.3912], ["Si", 0.8333, 0.1667, 0.3912], ["C", 0.1667, 0.6667, 0.377], ["C", 0.3333, 0.0, 0.377], ["C", 0.1667, 0.1667, 0.377], ["C", 0.3333, 0.5, 0.377], ["C", 0.5, 0.8333, 0.377], ["C", 0.5, 0.3333, 0.377], ["C", 0.6667, 0.6667, 0.377], ["C", 0.8333, 0.0, 0.377], ["C", 0.6667, 0.1667, 0.377], ["C", 0.8333, 0.5, 0.377], ["C", 0.0, 0.8333, 0.377], ["C", 0.0, 0.3333, 0.377], ["H", 0.1667, 0.6667, 0.3528], ["H", 0.3333, 0.0, 0.3528], ["H", 0.1667, 0.1667, 0.3528], ["H", 0.3333, 0.5, 0.3528], ["H", 0.5, 0.8333, 0.3528], ["H", 0.5, 0.3333, 0.3528], ["H", 0.6667, 0.6667, 0.3528], ["H", 0.8333, 0.0, 0.3528], ["H", 0.6667, 0.1667, 0.3528], ["H", 0.8333, 0.5, 0.3528], ["H", 0.0, 0.8333, 0.3528], ["H", 0.0, 0.3333, 0.3528], ["Si", 0.0051, 0.5023, 1.0], ["Si", 0.1662, 0.8354, 0.9991], ["Si", 0.0046, 0.0021, 0.9999], ["Si", 0.1716, 0.3366, 0.9979], ["Si", 0.3371, 0.6704, 0.9986], ["Si", 0.3388, 0.1692, 0.999], ["Si", 0.5049, 0.5056, 0.0001], ["Si", 0.6709, 0.8346, 0.0004], ["Si", 0.5025, 0.9984, 0.9991], ["Si", 0.6744, 0.3329, 0.0024], ["Si", 0.8366, 0.6693, 0.0005], ["Si", 0.8387, 0.1666, 0.0001], ["C", 0.169, 0.6687, 0.0138], ["C", 0.3364, 0.0019, 0.0133], ["C", 0.1722, 0.17, 0.0131], ["C", 0.3365, 0.5021, 0.0132], ["C", 0.5034, 0.8339, 0.0143], ["C", 0.506, 0.3362, 0.0137], ["C", 0.6701, 0.6687, 0.0144], ["C", 0.838, 0.0019, 0.0142], ["C", 0.671, 0.1652, 0.0141], ["C", 0.8385, 0.5019, 0.0143], ["C", 0.0018, 0.8358, 0.0145], ["C", 0.0036, 0.3347, 0.0133], ["Si", 0.167, 0.6669, 0.0564], ["Si", 0.3335, 0.0001, 0.0562], ["Si", 0.1679, 0.1673, 0.0562], ["Si", 0.3336, 0.5003, 0.0562], ["Si", 0.5001, 0.833, 0.0565], ["Si", 0.5007, 0.3337, 0.0567], ["Si", 0.6669, 0.6671, 0.0569], ["Si", 0.8341, 0.0004, 0.0568], ["Si", 0.6672, 0.1656, 0.0569], ["Si", 0.8347, 0.5006, 0.057], ["Si", 0.0004, 0.834, 0.0568], ["Si", 0.0007, 0.3335, 0.0564], ["C", 0.1667, 0.5, 0.0709], ["C", 0.3333, 0.8333, 0.0709], ["C", 0.1667, 1.0, 0.0709], ["C", 0.3333, 0.3333, 0.0709], ["C", 0.5, 0.6667, 0.0709], ["C", 0.5, 0.1667, 0.0709], ["C", 0.6667, 0.5, 0.0709], ["C", 0.8333, 0.8333, 0.0709], ["C", 0.6667, 1.0, 0.0709], ["C", 0.8333, 0.3333, 0.0709], ["C", 0.0, 0.6667, 0.0709], ["C", 0.0, 0.1667, 0.0709], ["Si", 0.1667, 0.5, 0.1137], ["Si", 0.3333, 0.8333, 0.1137], ["Si", 0.1667, 1.0, 0.1137], ["Si", 0.3333, 0.3333, 0.1137], ["Si", 0.5, 0.6667, 0.1137], ["Si", 0.5, 0.1667, 0.1137], ["Si", 0.6667, 0.5, 0.1137], ["Si", 0.8333, 0.8333, 0.1137], ["Si", 0.6667, 1.0, 0.1137], ["Si", 0.8333, 0.3333, 0.1137], ["Si", 0.0, 0.6667, 0.1137], ["Si", 0.0, 0.1667, 0.1137], ["C", 0.1667, 0.6667, 0.1279], ["C", 0.3333, 0.0, 0.1279], ["C", 0.1667, 0.1667, 0.1279], ["C", 0.3333, 0.5, 0.1279], ["C", 0.5, 0.8333, 0.1279], ["C", 0.5, 0.3333, 0.1279], ["C", 0.6667, 0.6667, 0.1279], ["C", 0.8333, 0.0, 0.1279], ["C", 0.6667, 0.1667, 0.1279], ["C", 0.8333, 0.5, 0.1279], ["C", 0.0, 0.8333, 0.1279], ["C", 0.0, 0.3333, 0.1279], ["Si", 0.1667, 0.6667, 0.1705], ["Si", 0.3333, 0.0, 0.1705], ["Si", 0.1667, 0.1667, 0.1705], ["Si", 0.3333, 0.5, 0.1705], ["Si", 0.5, 0.8333, 0.1705], ["Si", 0.5, 0.3333, 0.1705], ["Si", 0.6667, 0.6667, 0.1705], ["Si", 0.8333, 0.0, 0.1705], ["Si", 0.6667, 0.1667, 0.1705], ["Si", 0.8333, 0.5, 0.1705], ["Si", 0.0, 0.8333, 0.1705], ["Si", 0.0, 0.3333, 0.1705], ["C", 1.0, 0.5, 0.1846], ["C", 0.1667, 0.8333, 0.1846], ["C", 0.0, 0.0, 0.1846], ["C", 0.1667, 0.3333, 0.1846], ["C", 0.3333, 0.6667, 0.1846], ["C", 0.3333, 0.1667, 0.1846], ["C", 0.5, 0.5, 0.1846], ["C", 0.6667, 0.8333, 0.1846], ["C", 0.5, 1.0, 0.1846], ["C", 0.6667, 0.3333, 0.1846], ["C", 0.8333, 0.6667, 0.1846], ["C", 0.8333, 0.1667, 0.1846], ["Si", 1.0, 0.5, 0.2273], ["Si", 0.1667, 0.8333, 0.2273], ["Si", 0.0, 0.0, 0.2273], ["Si", 0.1667, 0.3333, 0.2273], ["Si", 0.3333, 0.6667, 0.2273], ["Si", 0.3333, 0.1667, 0.2273], ["Si", 0.5, 0.5, 0.2273], ["Si", 0.6667, 0.8333, 0.2273], ["Si", 0.5, 1.0, 0.2273], ["Si", 0.6667, 0.3333, 0.2273], ["Si", 0.8333, 0.6667, 0.2273], ["Si", 0.8333, 0.1667, 0.2273], ["C", 0.1667, 0.6667, 0.2416], ["C", 0.3333, 0.0, 0.2416], ["C", 0.1667, 0.1667, 0.2416], ["C", 0.3333, 0.5, 0.2416], ["C", 0.5, 0.8333, 0.2416], ["C", 0.5, 0.3333, 0.2416], ["C", 0.6667, 0.6667, 0.2416], ["C", 0.8333, 0.0, 0.2416], ["C", 0.6667, 0.1667, 0.2416], ["C", 0.8333, 0.5, 0.2416], ["C", 0.0, 0.8333, 0.2416], ["C", 0.0, 0.3333, 0.2416], ["H", 0.1667, 0.6667, 0.2657], ["H", 0.3333, 0.0, 0.2657], ["H", 0.1667, 0.1667, 0.2657], ["H", 0.3333, 0.5, 0.2657], ["H", 0.5, 0.8333, 0.2657], ["H", 0.5, 0.3333, 0.2657], ["H", 0.6667, 0.6667, 0.2657], ["H", 0.8333, 0.0, 0.2657], ["H", 0.6667, 0.1667, 0.2657], ["H", 0.8333, 0.5, 0.2657], ["H", 0.0, 0.8333, 0.2657], ["H", 0.0, 0.3333, 0.2657], ["O", 0.3093, 0.1015, 0.8401], ["Hf", 0.0778, 0.5982, 0.813], ["Hf", 0.1808, 0.3588, 0.8641], ["O", 0.6836, 0.3271, 0.9643], ["Hf", 0.3251, 0.1451, 0.8839], ["O", 0.6598, 0.8285, 0.6565], ["O", 0.5462, 0.9475, 0.7733], ["O", 0.3208, 0.3613, 0.8352], ["N", 0.5026, 0.3338, 0.8967], ["Hf", 0.5066, 0.7084, 0.8754], ["N", 0.0127, 0.827, 0.7746], ["O", 0.0003, 0.4945, 0.9614], ["O", 0.4957, 0.4928, 0.6557], ["O", 0.8706, 0.5742, 0.8199], ["Sr", 0.9706, 0.1741, 0.7952], ["Hf", 0.8412, 0.3462, 0.932], ["O", 0.7421, 0.8664, 0.7968], ["Hf", 0.8246, 0.3457, 0.6856], ["O", 0.7, 0.6063, 0.7688], ["O", 0.5154, 0.6431, 0.7054], ["N", 0.8187, 0.166, 0.6598], ["Hf", 0.1695, 0.9515, 0.8082], ["O", 0.3237, 0.5319, 0.8921], ["Hf", 0.2471, 0.2444, 0.7455], ["O", 0.0786, 0.0702, 0.7237], ["O", 0.6547, 0.3268, 0.6552], ["O", 0.6815, 0.8452, 0.9636], ["O", 0.4313, 0.3886, 0.7714], ["O", 0.9782, 0.3185, 0.7083], ["Hf", 0.8383, 0.7326, 0.8001], ["O", 0.3308, 0.9909, 0.9029], ["Hf", 0.8673, 0.8838, 0.8735], ["O", 0.9926, 0.0147, 0.6565], ["O", 0.1587, 0.3328, 0.6574], ["O", 0.2644, 0.94, 0.7207], ["O", 0.9662, 0.8903, 0.8339], ["Hf", 0.4149, 0.2591, 0.8065], ["O", 0.1461, 0.4854, 0.8357], ["O", 0.9296, 0.3924, 0.7884], ["O", 0.6097, 0.2742, 0.7801], ["O", 0.0007, 0.3271, 0.9059], ["Hf", 0.6058, 0.9187, 0.8141], ["Hf", 0.3301, 0.508, 0.6841], ["N", 0.8071, 0.4984, 0.9132], ["Hf", 0.9836, 0.7025, 0.932], ["O", 0.0091, 0.0153, 0.9628], ["Hf", 0.5316, 0.3547, 0.9428], ["Hf", 0.0374, 0.1622, 0.9337], ["O", 0.8313, 0.4274, 0.7322], ["O", 0.4649, 0.8806, 0.7135], ["O", 0.6953, 0.9287, 0.8587], ["O", 0.1718, 0.1927, 0.8964], ["Hf", 0.2014, 0.5215, 0.9329], ["O", 0.3263, 0.6657, 0.6565], ["Hf", 0.0501, 0.4854, 0.7412], ["Hf", 0.6924, 0.6681, 0.6824], ["N", 0.1621, 0.3396, 0.9588], ["Hf", 0.6315, 0.9931, 0.6824], ["O", 0.6838, 0.6732, 0.8724], ["Hf", 0.4574, 0.0376, 0.7432], ["Hf", 0.2527, 0.7708, 0.6928], ["O", 0.1799, 0.6236, 0.7747], ["Hf", 0.4774, 0.2761, 0.6856], ["Sr", 0.6493, 0.8157, 0.7437], ["O", 0.9723, 0.8338, 0.9012], ["O", 0.3215, 0.3327, 0.7037], ["O", 0.8409, 0.6676, 0.9641], ["O", 0.1713, 0.8211, 0.6572], ["N", 0.5085, 0.9928, 0.9605], ["O", 0.9883, 0.1856, 0.8505], ["O", 0.4464, 0.2247, 0.7316], ["N", 0.1568, 0.8344, 0.9608], ["O", 0.7925, 0.0112, 0.7099], ["Hf", 0.6897, 0.4633, 0.8757], ["O", 0.0641, 0.6786, 0.718], ["O", 0.3369, 0.1639, 0.6547], ["Sr", 0.3374, 0.5339, 0.7945], ["O", 0.3537, 0.0489, 0.7824], ["O", 0.4561, 0.7299, 0.8331], ["O", 0.6383, 0.4694, 0.7029], ["O", 0.5134, 0.5052, 0.9627], ["O", 0.2285, 0.5776, 0.7115], ["Hf", 0.6457, 0.424, 0.7469], ["N", 0.3286, 0.6735, 0.9602], ["O", 0.8363, 0.7734, 0.7144], ["O", 0.9695, 0.4835, 0.6564], ["O", 0.7918, 0.3424, 0.8602], ["O", 0.7019, 0.162, 0.9091], ["O", 0.6148, 0.1665, 0.7041], ["O", 0.5072, 0.8358, 0.9067], ["O", 0.3614, 0.1908, 0.9616], ["O", 0.7251, 0.1341, 0.8238], ["O", 0.1858, 0.1504, 0.7891], ["Hf", 0.6594, 0.9777, 0.9368], ["O", 0.8257, 0.6588, 0.6537], ["Hf", 0.9801, 0.1414, 0.6879], ["Hf", 0.7541, 0.3379, 0.8144], ["Hf", 0.8076, 0.1582, 0.8709], ["O", 0.1491, 0.3555, 0.7567], ["O", 0.8546, 0.0263, 0.9045], ["O", 0.1906, 0.797, 0.8265], ["O", 0.5927, 0.3757, 0.8323], ["Hf", 0.0379, 0.8525, 0.7293], ["Hf", 0.3216, 0.8542, 0.9357], ["O", 0.8413, 0.1638, 0.961], ["O", 0.4837, 0.9825, 0.6537], ["O", 0.1478, 0.6666, 0.9138]]}, "definitions": "The barrier for holes is the channel's valence edge less the insulator's, and that for electrons is the insulator's conduction edge less the channel's. By our own rule, the glass's valence edge passes over one filled level for every 20 anions, which in oxides usually puts it 0.2 to 0.7 eV under the highest, and with nitrogen can put it further. Its conduction edge passes over up to as many empty levels that are spread over fewer than ten atoms.", "run_times": ["r²SCAN and HSE06 on the channel's crystal (8 atoms): 8 s on 16 vCPUs (Intel Xeon).", "melt, quench and vibrations of the glass with PET-MAD, 6 runs (101 atoms): 3,575 to 3,692 s each on 4 vCPUs (AMD EPYC).", "r²SCAN relaxation of the glass in the DFT code, 6 runs (101 atoms): 196 to 659 s each on 16 vCPUs (AMD EPYC, Intel Xeon).", "levels of the glass in the DFT code, once with HSE06 and twice with dielectric-dependent PBE0, 6 runs (101 atoms): 480 to 1,556 s each on 16 vCPUs (AMD EPYC, Intel Xeon).", "melt and quench of the insulator on the channel with PET-MAD, 10 runs (275 atoms): 1,076 to 1,880 s each on 16 vCPUs (AMD EPYC).", "r²SCAN relaxation of the stack in the DFT code, 10 runs (371 atoms): 205 to 982 s each on 16 vCPUs (AMD EPYC, Intel Xeon)."]}